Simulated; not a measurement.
{"title": "Selective deposition: binding and first reactions of AlMe₂(OiPr) [isopropoxodimethylaluminium] on amorphous SiO₂ with 4.1 OH per nm²", "notation": "A star marks what is bound to the surface. Me is methyl and OiPr is isopropoxo.", "series": [{"series": "Selective deposition: AlMe₂(OiPr) [isopropoxodimethylaluminium] on each surface", "what_changes": "the surface"}, {"series": "Selective deposition: each precursor on amorphous SiO₂ with 4.1 OH per nm²", "what_changes": "the precursor"}], "method": {"slab": "The slab was cut from a glass that the learned potential PET-MAD-S 1.6 quenched from the melt, and that r²SCAN+rVV10 relaxed to zero stress. Its lower part is held, and the cut bonds there are capped with H or OH. That potential chose which silanols to condense, and annealed the top, and r²SCAN+rVV10 then chose among several forms. For this record DFT relaxed all but the 34 held atoms of the slab's 101 (Si₂₉H₁₂O₆₀), in a periodic cell of 12.05 by 12.04 Å at 91° (1.45 nm²) that is 32.5 Å high.", "dft": "Plane-wave PAW DFT, with a cutoff of 540 eV (around which the plane waves fade out), the Γ point alone, Gaussian smearing of 0.01 eV and a dipole correction. Each gas is one molecule in a box, at the same cutoff. Structures were converged on r²SCAN+rVV10's own forces, to 0.03 eV/Å unless a doubt says otherwise, by our optimiser, in which a learned potential only chooses the next point. Each energy is then a single point with a search for lower electronic states, magnetic ones included. The values in HSE06-D3(BJ), optB88-vdW, rev-vdW-DF2 and ωB97M-V are such single points on r²SCAN+rVV10's structures, and not those methods' own minima or saddles.", "search_for_poses": "Poses of the whole molecule were proposed by the learned potential PET-MAD-S 1.6.0 and another learned potential, from 240 starts and by brief heating. DFT relaxed 7 of the lowest. The bound state is the lowest that stayed whole, of those and of the reactions' own starts, and a lower one may exist.", "search_for_reactions": "The sorts of reaction were chosen by rule, from the molecule's groups and the face's sites. Each was searched with the potential PET-MAD (PET-MAD-S 1.6, learned from r²SCAN without spin), with D3(BJ) added, from many docked starts at a few sites of each kind and from the lowest poses, by climbing from half-made bonds and by driving them. A second search with a learned potential proposed further paths. DFT followed the likeliest paths of the likeliest sorts, going by their tops and by how firmly their products are held. A product is its own path's, and a lower one may lie at another site. A saddle has a negative curvature in DFT, and was followed down on both sides. No barrier was searched for between the gas, the bound state and a path's own start. A lower path, or another reaction altogether, may exist.", "warnings": "The optimiser's points go through the program's interface for dynamics, which can warn of a trajectory's energy whenever the search jumps to an unrelated structure. A real change of electronic state at a given structure shows against its single point, and is then listed as a doubt.", "states": "All of these are r²SCAN+rVV10's, unless a key names another method. An atom's number is its place in the cell, and a bonded neighbour is any atom within about 1.3 times the sum of the covalent radii, which at a saddle can be a mere contact. Energies count from the surface before the step, with any arriving gas far away. An imaginary wavenumber is from DFT's curvature along a direction that the optimiser's model gave, so its size is a lower limit. A slab's gap and edges are those of the whole thin slab at its k-points, surface states and underside included, so they aren't the material's own. Where a molecule has no bound empty level, its LUMO is a state of its box. The dipole is the whole cell's, and is positive where its positive end is on top. Positions are those of the molecule and the atoms that hold it, with the vacuum along +z."}, "known_errors": ["This method's transition states missed our check against measurements: r²SCAN+rVV10 put 18 of 19, mostly of small molecules on silicon and metals, lower against the gas than experiments do, and was off by 0.38 eV on average (76% of their mean size, or 3.7 decades in a rate at 250 °C), and rev-vdW-DF2 by 0.30 eV (59%). A second check judged r²SCAN+rVV10's mean errors by pass marks that we fixed beforehand. Its measurements are mostly of small molecules, and its desorptions mostly of weakly bound ones, near 200 K. The 55 free-energy barriers to desorption from metals were 22% off, mostly too high, which passes, but is no better than guessing one value for all (rev-vdW-DF2 was 30% off, mostly too low, and misses). Without Au and Ag r²SCAN+rVV10's error is 32%, which would miss. The 31 on bare oxides and graphite were 18% off, which passes (rev-vdW-DF2 was 29% off, and misses). The 20 prefactors of desorption were 1.5 decades off, mostly too high, which only just passes, but is no better than guessing one value for all. The 16 free-energy barriers to a first reaction on metals were 26% off, mostly too low, which misses (rev-vdW-DF2 was 26% off, mostly too low, and misses). The 14 free-energy barriers to a layer's decomposition on metals were 51% off, mostly too high, which misses, and is no better than guessing one value for all (rev-vdW-DF2 was 50% off, and misses). The worst was four times too high, in a perfect layer that left its fragments no free site, and 3 more layers gave no value. The 10 chances that a precursor reacts at a collision were 4.2 decades off, too high in 8, which misses, and is no better than guessing one value for all (rev-vdW-DF2 was 4.0 decades off, too high in 8, and misses). About half of those references are our estimates from the dose that saturates a face, whereas the calculation is for its best site. The 12 chances that H₂ or CH₄ reacts at a collision with a metal were 1.6 decades off, too high in 12, which passes (rev-vdW-DF2 was 1.0 decades off, too high in 10, and passes). The 43 full layers' densities were 27% off, which misses. On metals the outcome was right for 42 of 43 molecules that react on heating, and 18 of 27 that leave whole, which misses. Another 5 of its slowest cases hadn't ended. No rate was checked for a precursor of Mo, Ru or Hf, on a native oxide, or for any precursor on a layer.", "In r²SCAN+rVV10, 39 bound states moved by 0.02 eV on average (1% of the binding), and by 0.2 eV at most. The tops of 34 fastest reactions moved by 0.11 eV (11% of the barrier): four were lower by 0.1 to 0.5 eV, and three were higher, the worst by 0.8 and 1.2 eV. Once a slower reaction's top fell by 0.5 eV, which made it the fastest. Both searches share their potentials and their rules for sites, so they can miss the same path.", "Outside the rates, energies are electronic ones, extrapolated to no smearing, with no zero-point, thermal or entropy terms and no spin–orbit coupling. They hold for this slab and coverage, and the slab's size wasn't varied for this case.", "The face is one ideal slab, without steps, defects or impurities other than any that its description names, and it carries one such molecule in each cell.", "These are calculated steps on ideal slabs, and no forecast of whether or where a film grows, even where the methods agree. A rule that we built on such steps called 22 of 50 published cases of selective deposition rightly (44%), where always saying “no selectivity” gets 25.", "The SiO₂ slab isn't in its lowest form. The values here count from the slab as it was prepared, unless they say otherwise."], "doubts": ["This is one patch of 1.5 nm² of one glass, whose sites differ from each other and from other patches'. It has strained small rings, and hollows about 5 Å deep."], "binding": {"reference": "The binding counts from another form of the surface, 0.02 eV below the prepared one in r²SCAN+rVV10, which was met in this search, so that the surface's own rearrangement isn't taken for binding. “The surface alone” below is that form, whose levels and dipole can differ from the prepared one's.", "value": {"quantity": "adsorption energy, which is negative where it binds. With its sign turned it's the barrier to desorption, if none lies in the way of adsorption", "eV": {"r²SCAN+rVV10": -1.82, "HSE06-D3(BJ)": -1.81, "optB88-vdW": -1.93, "rev-vdW-DF2": -1.62, "ωB97M-V": -1.75}, "agreement": "The slab's 5 methods with dispersion agree on the sign, and span 0.31 eV, or 17% of r²SCAN+rVV10's value."}, "relaxed_poses_above_the_lowest_in_r²SCAN+rVV10_eV": "0.00 (it reacted), 0.05 (it reacted), 0.07 (it reacted), 0.44, 0.48, 0.52, 0.60. These are the relaxations' own energies, before any search for a lower magnetic state.", "held_by": "1 bond between its Al and the face's O and 1 hydrogen bond between its O and the face's H", "shortest_distances_Å": {"its Al to the face's O": 1.99, "its O to the face's H": 1.37}, "its_most_stretched_bond": "Al–O, by 5%", "states": {"the surface alone": {"bonded_neighbours_Å": {"O94": "H95 0.97, Si72 1.61", "H99": "O98 0.96"}, "bader_charges_e": {"O94": -1.47, "H99": 0.62}, "gap_eV": {"r²SCAN+rVV10": 6.19, "HSE06-D3(BJ)": 7.32}, "band_edges_from_the_vacuum_eV": {"r²SCAN+rVV10": {"highest_filled": -7.92, "lowest_empty": -1.73}, "HSE06-D3(BJ)": {"highest_filled": -8.86, "lowest_empty": -1.55}}, "dipole_e_Å": -0.34}, "the free molecule": {"bonded_neighbours_Å": {"Al102": "O114 1.70, C103 1.94, C107 1.95", "O114": "C112 1.42, Al102 1.70"}, "bader_charges_e": {"Al102": 2.4, "O114": -1.43}, "homo_lumo_gap_eV": {"r²SCAN+rVV10": 5.97, "HSE06-D3(BJ)": 6.39}}, "the bound molecule": {"bonded_neighbours_Å": {"O94": "H95 0.97, Si72 1.67, Al102 1.99", "H99": "O98 1.08", "Al102": "O114 1.78, O94 1.99, C107 1.95, C103 1.95", "O114": "C112 1.44, Al102 1.78"}, "bader_charges_e": {"O94": -1.52, "H99": 0.66, "Al102": 2.46, "O114": -1.37, "sum over the atoms from the gas": 0.12}, "gap_eV": {"r²SCAN+rVV10": 4.41, "HSE06-D3(BJ)": 5.26}, "dipole_e_Å": -0.75}}, "vibrations": {"method": "r²SCAN+rVV10, harmonic, with imaginary wavenumbers written as negative", "moving_atoms": "C5H15AlO2", "zero_point_energy_less_the_reactants_eV": 0.05, "wavenumbers_per_cm": [3639, 3132, 3118, 3108, 3101, 3082, 3081, 3078, 3070, 3038, 3023, 3006, 2999, 2977, 1754, 1497, 1489, 1477, 1472, 1452, 1449, 1447, 1440, 1423, 1399, 1387, 1382, 1355, 1225, 1224, 1192, 1157, 1146, 1103, 1070, 967, 936, 925, 847, 723, 716, 706, 656, 622, 601, 590, 554, 502, 442, 425, 397, 390, 296, 257, 250, 242, 222, 185, 165, 158, 131, 129, 115, 104, 88, 78, 74, 59, 30]}, "positions_Å": "Si72 8.39 6.16 14.66; O94 7.13 6.92 15.45; H95 6.93 7.85 15.21; O98 7.32 2.86 16.13; H99 6.50 3.56 16.21; Al102 5.92 6.17 16.84; C103 4.50 7.51 16.73; H104 4.05 7.56 15.73; H105 4.87 8.51 16.95; H106 3.68 7.32 17.42; C107 7.10 5.92 18.37; H108 6.54 5.64 19.27; H109 7.66 6.83 18.61; H110 7.83 5.13 18.20; C111 4.68 4.92 13.92; C112 4.56 4.14 15.21; C113 3.18 4.24 15.84; O114 5.57 4.56 16.15; H115 4.03 4.50 13.16; H116 5.70 4.88 13.54; H117 4.39 5.96 14.06; H118 4.77 3.08 15.01; H119 3.15 3.71 16.78; H120 2.91 5.29 16.02; H121 2.43 3.81 15.17"}, "reactions": [{"sort": "exchange of its OiPr with the face's O–H", "equation": "O–H* + AlMe₂(OiPr) → O–AlMe₂* + iPrOH", "reacting_bonds": {"where_the_path's_search_began": "at an OH bonded to one Si, with the proton of a neighbour, an OH bonded to one Si", "bonds_to_form": ["H97–O114", "Al102–O98"], "bonds_to_break": ["O96–H97"], "pairs_that_the_search_drew_together": ["H99–O96"], "bonds_free_to_break_or_stay": ["Al102–O114", "O98–H99"]}, "outcome": "No barrier was found along this path. DFT followed it downhill to the reacted state. It starts 0.42 eV below the reactants apart, with the gas's nearest atom 2.2 Å from one of the surface's.", "clusters": "A value “on a cluster” is the slab's in ωB97M-V, plus the named method's less ωB97M-V's on C5H21AlO3Si2, which is cut from each structure around the reacting atoms, with H on its 6 cut bonds. A gas is its own cluster. Those runs are the DFT code's, all-electron and scalar-relativistic, with the functionals in x2c-TZVPPall with added diffuse functions, and with no counterpoise correction. CCSD(T) is on restricted Hartree–Fock orbitals, with a frozen core and frozen natural orbitals, in x2c-TZVPPall, and MP2 adds the step to x2c-QZVPPall with diffuse functions, without extrapolating. Whatever the cluster leaves out, such as most of a molecule's binding by dispersion, stays the hybrid's. As a test of the cut, the change from r²SCAN+rVV10 to ωB97M-V in the reaction energy differs by 0.01 eV between cluster and slab, or 1% of that value.", "values": [{"quantity": "reaction energy with all the products on the surface, from the reactants apart", "eV": {"r²SCAN+rVV10": -2.08, "CCSD(T) on a cluster": -2.03, "HSE06-D3(BJ)": -2.04, "optB88-vdW": -2.0, "rev-vdW-DF2": -1.84, "ωB97M-V": -2.01}, "agreement": "The slab's 5 methods with dispersion agree on the sign, and span 0.24 eV, or 12% of r²SCAN+rVV10's value."}, {"quantity": "reaction energy with the by-product in the gas, from the reactants apart", "eV": {"r²SCAN+rVV10": -1.16, "CCSD(T) on a cluster": -1.16, "HSE06-D3(BJ)": -1.17, "optB88-vdW": -1.08, "rev-vdW-DF2": -0.99, "ωB97M-V": -1.14}, "agreement": "The slab's 5 methods with dispersion agree on the sign, and span 0.18 eV, or 16% of r²SCAN+rVV10's value."}, {"quantity": "desorption energy of the by-product, which includes the surface's relaxation afterwards, with no barrier searched for", "eV": {"r²SCAN+rVV10": 0.92, "CCSD(T) on a cluster": 0.88, "HSE06-D3(BJ)": 0.87, "optB88-vdW": 0.93, "rev-vdW-DF2": 0.85, "ωB97M-V": 0.87}, "agreement": "The slab's 5 methods with dispersion agree on the sign, and span 0.08 eV, or 9% of r²SCAN+rVV10's value."}], "states": [{"state": "the path's start", "is": "no minimum, but the point from which DFT's free relaxation began, as the potential's search placed it", "energy_eV": -0.42, "lengths_Å": {"H97–O114": 3.06, "Al102–O98": 3.68, "O96–H97": 0.97, "H99–O96": 1.66, "Al102–O114": 1.7, "O98–H99": 0.98}}, {"state": "the path's end", "is": "a minimum", "energy_eV": -2.08, "lengths_Å": {"H97–O114": 0.99, "Al102–O98": 1.79, "O96–H97": 1.66, "H99–O96": 0.99, "Al102–O114": 1.9, "O98–H99": 1.67}, "bonded_neighbours_Å": {"O96": "H99 0.99, Si72 1.63", "H97": "O114 0.99", "O98": "Si74 1.59, Al102 1.79", "H99": "O96 0.99", "Al102": "O98 1.79, O114 1.90, C107 1.95, C103 1.97", "O114": "H97 0.99, C112 1.47, Al102 1.90"}, "bader_charges_e": {"O96": -1.5, "H97": 0.65, "O98": -1.67, "H99": 0.66, "Al102": 2.47, "O114": -1.3}, "gap_eV": {"r²SCAN+rVV10": 4.81, "HSE06-D3(BJ)": 5.66}, "dipole_e_Å": 0.01}, {"state": "the surface after the step", "is": "a minimum", "lengths_Å": {"Al102–O98": 1.75, "H99–O96": 0.98, "O98–H99": 2.38}, "bonded_neighbours_Å": {"O96": "H99 0.98, Si72 1.65, Al102 1.94", "O98": "Si74 1.56, Al102 1.75", "H99": "O96 0.98", "Al102": "O98 1.75, O96 1.94, C107 1.94, C103 1.97"}, "bader_charges_e": {"O96": -1.54, "O98": -1.68, "H99": 0.66, "Al102": 2.47}, "gap_eV": {"r²SCAN+rVV10": 4.33, "HSE06-D3(BJ)": 5.19}, "band_edges_from_the_vacuum_eV": {"r²SCAN+rVV10": {"highest_filled": -6.46, "lowest_empty": -2.13}, "HSE06-D3(BJ)": {"highest_filled": -7.1, "lowest_empty": -1.91}}, "dipole_e_Å": -0.66, "other_bonds_since_the_reactants": "O96–Al102 formed"}, {"state": "the leaving gas", "is": "a molecule of C₃H₈O", "lengths_Å": {"H97–O114": 0.96}, "bonded_neighbours_Å": {"H97": "O114 0.96", "O114": "H97 0.96, C112 1.43"}, "bader_charges_e": {"H97": 0.55, "O114": -1.11}, "homo_lumo_gap_eV": {"r²SCAN+rVV10": 6.3, "HSE06-D3(BJ)": 6.89}}], "positions_Å": {"the surface after the step": "Si72 8.18 6.42 14.68; Si74 7.46 1.72 14.95; O96 7.88 4.94 15.34; O98 7.49 2.55 16.27; H99 7.64 4.28 14.65; Al102 7.62 4.11 17.07; C103 9.34 4.37 18.00; H104 9.27 4.15 19.07; H105 9.68 5.41 17.94; H106 10.12 3.71 17.61; C107 5.97 4.82 17.82; H108 5.60 4.20 18.64; H109 5.18 4.87 17.07; H110 6.10 5.83 18.21"}}, {"sort": "exchange of its Me with the face's O–H", "equation": "O–H* + AlMe₂(OiPr) → O–AlMe(OiPr)* + CH₄", "reacting_bonds": {"where_the_path's_search_began": "at an OH bonded to one Si, with the proton of a neighbour, an OH bonded to one Si", "bonds_to_form": ["H97–C103", "Al102–O98"], "bonds_to_break": ["O96–H97", "Al102–C103"], "pairs_that_the_search_drew_together": ["H99–O96"], "bonds_free_to_break_or_stay": ["O98–H99"]}, "outcome": "One saddle was found on the path.", "reference": "Its energies count from the prepared surface, unlike the binding's. A barrier from the bound molecule, and the rates, take each state from its own form of the surface, and the plain difference of the two states' energies is 0.02 eV larger.", "values": [{"quantity": "barrier, from the bound molecule to the highest saddle", "eV": {"r²SCAN+rVV10": 0.6, "HSE06-D3(BJ)": 0.7, "optB88-vdW": 0.79, "rev-vdW-DF2": 0.6, "ωB97M-V": 0.81}, "agreement": "The slab's 5 methods with dispersion span 0.21 eV, or 35% of r²SCAN+rVV10's value."}, {"quantity": "energy of the highest saddle, from the reactants apart", "eV": {"r²SCAN+rVV10": -1.22, "HSE06-D3(BJ)": -1.12, "optB88-vdW": -1.14, "rev-vdW-DF2": -1.02, "ωB97M-V": -0.94}, "agreement": "The slab's 5 methods with dispersion agree on the sign, and span 0.28 eV, or 23% of r²SCAN+rVV10's value."}, {"quantity": "energy of the path's last minimum, from the reactants apart. It lies near or above the products apart, and no barrier between the two is known", "eV": {"r²SCAN+rVV10": -2.44, "HSE06-D3(BJ)": -2.33, "optB88-vdW": -2.4, "rev-vdW-DF2": -2.19, "ωB97M-V": -2.39}, "agreement": "The slab's 5 methods with dispersion agree on the sign, and span 0.25 eV, or 10% of r²SCAN+rVV10's value."}, {"quantity": "reaction energy with the by-product in the gas, from the reactants apart", "eV": {"r²SCAN+rVV10": -3.22, "HSE06-D3(BJ)": -3.09, "optB88-vdW": -3.12, "rev-vdW-DF2": -2.94, "ωB97M-V": -3.11}, "agreement": "The slab's 5 methods with dispersion agree on the sign, and span 0.28 eV, or 9% of r²SCAN+rVV10's value."}], "states": [{"state": "the saddle", "is": "a saddle", "energy_eV": -1.22, "lengths_Å": {"H97–C103": 1.56, "Al102–O98": 1.82, "O96–H97": 1.1, "Al102–C103": 2.06, "H99–O96": 1.05, "O98–H99": 1.42}, "angles_deg": {"O96–H97–C103": 174, "Al102–C103–H97": 79, "C103–Al102–O98": 109, "H99–O98–Al102": 103}, "imaginary_wavenumber_per_cm": 487, "bonded_neighbours_Å": {"O96": "H99 1.05, H97 1.10, Si72 1.66", "H97": "O96 1.10", "O98": "Si74 1.60, Al102 1.82", "H99": "O96 1.05", "Al102": "O114 1.79, O98 1.82, C107 1.95, C103 2.06", "C103": "H106 1.09, H104 1.10, H105 1.10, Al102 2.06"}, "bader_charges_e": {"O96": -1.44, "H97": 0.58, "O98": -1.64, "H99": 0.68, "Al102": 2.48, "C103": -0.73}, "gap_eV": {"r²SCAN+rVV10": 4.93, "HSE06-D3(BJ)": 5.81}, "dipole_e_Å": -0.32}, {"state": "the path's end", "is": "a minimum", "energy_eV": -2.44, "lengths_Å": {"H97–C103": 1.09, "Al102–O98": 1.72, "O96–H97": 2.9, "Al102–C103": 2.68, "H99–O96": 0.97, "O98–H99": 1.77}, "bonded_neighbours_Å": {"O96": "H99 0.97, Si72 1.62", "H97": "C103 1.09", "O98": "Si74 1.61, Al102 1.72", "H99": "O96 0.97", "Al102": "O114 1.72, O98 1.72, C107 1.93", "C103": "H106 1.09, H104 1.09, H97 1.09, H105 1.10"}, "bader_charges_e": {"O96": -1.49, "H97": 0.0, "O98": -1.68, "H99": 0.65, "Al102": 2.48, "C103": -0.06}, "gap_eV": {"r²SCAN+rVV10": 5.87, "HSE06-D3(BJ)": 6.85}, "dipole_e_Å": 0.16}, {"state": "the surface after the step", "is": "a minimum", "lengths_Å": {"Al102–O98": 1.73, "H99–O96": 0.99, "O98–H99": 2.39}, "bonded_neighbours_Å": {"O96": "H99 0.99, Si72 1.67, Al102 1.90", "O98": "Si74 1.57, Al102 1.73", "H99": "O96 0.99", "Al102": "O98 1.73, O114 1.78, O96 1.90, C107 1.93"}, "bader_charges_e": {"O96": -1.54, "O98": -1.68, "H99": 0.66, "Al102": 2.52}, "gap_eV": {"r²SCAN+rVV10": 5.29, "HSE06-D3(BJ)": 6.23}, "band_edges_from_the_vacuum_eV": {"r²SCAN+rVV10": {"highest_filled": -7.11, "lowest_empty": -1.82}, "HSE06-D3(BJ)": {"highest_filled": -7.83, "lowest_empty": -1.6}}, "dipole_e_Å": -0.42, "other_bonds_since_the_reactants": "O96–Al102 formed"}]}, {"sort": "a reaction in which the face's Si–O bond parts", "equation": "AlMe₂(OiPr) → AlC₄H₁₀O* + CH₃*", "reacting_bonds": {"where_the_path's_search_began": "as in a pose that reacted while it was relaxed", "bonds_to_form": ["C103–Si57"], "bonds_to_break": ["Si57–O66"], "pairs_that_the_search_drew_together": ["Al102–O66"], "bonds_free_to_break_or_stay": ["Al102–C103"]}, "outcome": "One saddle was found on the path.", "reference": "Its energies count from the prepared surface, unlike the binding's. A barrier from the bound molecule, and the rates, take each state from its own form of the surface, and the plain difference of the two states' energies is 0.02 eV larger.", "values": [{"quantity": "barrier, from the bound molecule to the highest saddle", "eV": {"r²SCAN+rVV10": 3.58, "HSE06-D3(BJ)": 3.63, "optB88-vdW": 3.69, "rev-vdW-DF2": 3.55, "ωB97M-V": 3.56}, "agreement": "The slab's 5 methods with dispersion span 0.14 eV, or 4% of r²SCAN+rVV10's value."}, {"quantity": "energy of the highest saddle, from the reactants apart", "eV": {"r²SCAN+rVV10": 1.76, "HSE06-D3(BJ)": 1.81, "optB88-vdW": 1.76, "rev-vdW-DF2": 1.93, "ωB97M-V": 1.81}, "agreement": "The slab's 5 methods with dispersion agree on the sign, and span 0.17 eV, or 10% of r²SCAN+rVV10's value."}, {"quantity": "reaction energy with all the products on the surface, from the reactants apart", "eV": {"r²SCAN+rVV10": -2.13, "HSE06-D3(BJ)": -2.19, "optB88-vdW": -2.23, "rev-vdW-DF2": -2.0, "ωB97M-V": -2.13}, "agreement": "The slab's 5 methods with dispersion agree on the sign, and span 0.23 eV, or 11% of r²SCAN+rVV10's value."}], "notes": ["Where two minima follow each other on the path, the saddle between them wasn't located. They can differ in conformation or in bonding."], "states": [{"state": "the saddle", "is": "a saddle", "energy_eV": 1.76, "lengths_Å": {"C103–Si57": 2.14, "Si57–O66": 1.87, "Al102–O66": 1.98, "Al102–C103": 2.36}, "angles_deg": {"O66–Si57–C103": 80, "Al102–C103–Si57": 84}, "imaginary_wavenumber_per_cm": 137, "bonded_neighbours_Å": {"Si57": "O54 1.64, O64 1.67, O39 1.69, O66 1.87, C103 2.14", "O66": "Si71 1.67, Si57 1.87, Al102 1.98", "Al102": "O114 1.75, O66 1.98, O92 1.99, C107 1.95, C103 2.36, Si71 2.64", "C103": "H105 1.07, H106 1.09, H104 1.10, Si57 2.14, Al102 2.36"}, "bader_charges_e": {"Si57": 3.27, "O66": -1.7, "Al102": 2.49, "C103": -0.69, "sum over the atoms from the gas": 0.21}, "gap_eV": {"r²SCAN+rVV10": 5.04, "HSE06-D3(BJ)": 5.77}, "dipole_e_Å": 0.16, "other_bonds_since_the_reactants": "Si71–Al102 and O92–Al102 formed"}, {"state": "the path's end", "is": "a minimum", "energy_eV": -2.13, "lengths_Å": {"C103–Si57": 1.83, "Si57–O66": 4.53, "Al102–O66": 1.82, "Al102–C103": 4.03}, "bonded_neighbours_Å": {"Si57": "O54 1.63, O39 1.63, O64 1.64, C103 1.83", "O66": "Si71 1.60, Al102 1.82", "Al102": "O114 1.69, O66 1.82, O92 2.02, C107 1.94, Si71 2.59", "C103": "H106 1.08, H104 1.09, H105 1.09, Si57 1.83"}, "bader_charges_e": {"Si57": 3.25, "O66": -1.67, "Al102": 2.51, "C103": -0.81, "sum over the atoms from the gas": 0.18}, "gap_eV": {"r²SCAN+rVV10": 4.84, "HSE06-D3(BJ)": 5.84}, "dipole_e_Å": -0.36, "other_bonds_since_the_reactants": "Si71–Al102 and O92–Al102 formed"}]}], "rates": {"about": "Rates are by transition-state theory, from each named method's energies on r²SCAN+rVV10's structures, with a value for each temperature. The spread is the range of the methods' logarithms. rev-vdW-DF2 and optB88-vdW are close kin, so their agreement shows little. Gases are ideal, with their translation, rigid rotation, symmetry number and spin. Calculated vibrations are r²SCAN+rVV10's harmonic ones, of the whole molecule and of the surface's light atoms that it engages. A small imaginary one counts as real, and any under 50 cm⁻¹ is raised to that. Estimated vibrations come from a rule of ours, which turns a gas's rigid motions into soft vibrations and is fitted to calculated ones, so their prefactors are only typical ones. On 919 calculated states, most of them outside that fit, it misses the free energy's thermal part by 12% on average (about 13-fold in a rate at 280 °C), and by far more with bulky ligands, so it's shifted to match a like calculated state where there is one. Every site is taken to cover 0.2 nm², to match the calculated one, to ignore its neighbours and to trap each molecule that strikes it while it's empty. Desorption follows from that by detailed balance. “At once” marks a constant over kT/h, about 10¹³ s⁻¹, where this theory fails and no spread is given. A reaction's rate is how fast an unreacted site is converted for good, if that were its only reaction. A product can fall back until its by-product leaves, or until a further step uses it up, which is assumed to take a second. Only the time that a site spends unreacted is counted, so a rate can exceed that step's. A reaction with no barrier, whose product lies below the bound molecule, is taken straight from the gas, with no wait as that molecule, so its rate is an upper limit. The rate includes the wait for a molecule, so it can't exceed the collisions, and methods that all reach that limit may still differ on the barrier. Tunnelling, other conformers and a weakly bound molecule's free gliding are left out, so the spread isn't the whole error. These are single steps on an ideal face, and not rates of growth.", "celsius": [150, 250, 350, 450], "gas_pressure_Pa": 10, "log10_collisions_with_a_site_per_second": [4.4, 4.3, 4.3, 4.3], "the_whole_molecule": {"vibrations": "calculated", "entropy_of_adsorption_J_per_mol_K_at_250_C_and_1_bar": -238, "desorption": {"log10_prefactor_per_second_at_250_C": 20.6, "arrhenius_activation_energy_eV_at_250_C": {"r²SCAN+rVV10": 1.76, "rev-vdW-DF2": 1.56, "optB88-vdW": 1.87, "HSE06-D3(BJ)": 1.76, "ωB97M-V": 1.69}, "log10_rate_constant_per_second": {"r²SCAN+rVV10": [-0.5, 3.6, 6.3, 8.2], "rev-vdW-DF2": [2.0, 5.5, 7.9, 9.6], "optB88-vdW": [-1.8, 2.5, 5.4, 7.5], "HSE06-D3(BJ)": [-0.4, 3.6, 6.3, 8.3], "ωB97M-V": [0.4, 4.2, 6.9, 8.7], "spread": [3.8, 3.0, 2.5, 2.1]}}, "log10_share_of_sites_taken_if_it_did_not_react": {"r²SCAN+rVV10": [0.0, -0.1, -2.0, -4.0], "rev-vdW-DF2": [0.0, -1.2, -3.6, -5.4], "optB88-vdW": [0.0, 0.0, -1.1, -3.2], "HSE06-D3(BJ)": [0.0, -0.1, -2.0, -4.0], "ωB97M-V": [0.0, -0.3, -2.6, -4.5], "spread": [0.0, 1.2, 2.5, 2.2]}}, "reactions": [{"equation": "O–H* + AlMe₂(OiPr) → O–AlMe₂* + iPrOH", "note": "No barrier was found on the path to its product, so its rate is an upper limit.", "vibrations": "calculated", "desorption_of_its_by_product": {"log10_prefactor_per_second_at_250_C": 17.0, "arrhenius_activation_energy_eV_at_250_C": {"r²SCAN+rVV10": 0.82, "rev-vdW-DF2": 0.75, "optB88-vdW": 0.83, "HSE06-D3(BJ)": 0.78, "ωB97M-V": 0.78}, "log10_rate_constant_per_second": {"r²SCAN+rVV10": [7.2, 9.1, 10.3, 11.2], "rev-vdW-DF2": [8.0, 9.7, 10.9, 11.7], "optB88-vdW": [7.1, 9.0, 10.3, 11.2], "HSE06-D3(BJ)": [7.7, 9.5, 10.7, 11.5], "ωB97M-V": [7.7, 9.5, 10.7, 11.5], "spread": [0.9, 0.7, 0.6, 0.5]}}, "log10_chance_that_a_colliding_molecule_reacts_before_it_leaves": {"r²SCAN+rVV10": [0.0, 0.0, 0.0, 0.0], "rev-vdW-DF2": [0.0, 0.0, 0.0, 0.0], "optB88-vdW": [0.0, 0.0, 0.0, 0.0], "HSE06-D3(BJ)": [0.0, 0.0, 0.0, 0.0], "ωB97M-V": [0.0, 0.0, 0.0, 0.0], "spread": [0.0, 0.0, 0.0, 0.0]}, "log10_rate_per_site_per_second_if_it_were_the_only_reaction": {"r²SCAN+rVV10": [4.4, 4.3, 4.3, 4.3], "rev-vdW-DF2": [4.4, 4.3, 4.3, 4.3], "optB88-vdW": [4.4, 4.3, 4.3, 4.3], "HSE06-D3(BJ)": [4.4, 4.3, 4.3, 4.3], "ωB97M-V": [4.4, 4.3, 4.3, 4.3], "spread": [0.0, 0.0, 0.0, 0.0]}}, {"equation": "O–H* + AlMe₂(OiPr) → O–AlMe(OiPr)* + CH₄", "vibrations": "calculated and estimated", "over_its_transition_state_from_the_bound_molecule": {"log10_prefactor_per_second_at_250_C": 13.1, "log10_rate_constant_per_second": {"r²SCAN+rVV10": [5.4, 6.9, 7.9, 8.6], "rev-vdW-DF2": [5.5, 7.0, 7.9, 8.7], "optB88-vdW": [3.3, 5.1, 6.4, 7.3], "HSE06-D3(BJ)": [4.4, 6.0, 7.1, 8.0], "ωB97M-V": [3.0, 4.9, 6.2, 7.2], "spread": [2.5, 2.1, 1.7, 1.5]}}, "log10_rate_per_site_per_second_if_it_were_the_only_reaction": {"r²SCAN+rVV10": [4.3, 4.3, 4.3, 4.1], "rev-vdW-DF2": [4.3, 4.3, 4.0, 3.2], "optB88-vdW": [3.2, 4.3, 4.2, 3.9], "HSE06-D3(BJ)": [4.1, 4.3, 4.2, 3.8], "ωB97M-V": [3.0, 4.2, 3.6, 2.7], "spread": [1.3, 0.1, 0.7, 1.4]}}, {"equation": "AlMe₂(OiPr) → AlC₄H₁₀O* + CH₃*", "vibrations": "calculated and estimated", "over_its_transition_state_from_the_bound_molecule": {"log10_prefactor_per_second_at_250_C": 13.1, "log10_rate_constant_per_second": {"r²SCAN+rVV10": [-30.6, -22.3, -16.6, -12.5], "rev-vdW-DF2": [-30.3, -22.0, -16.4, -12.3], "optB88-vdW": [-32.0, -23.4, -17.5, -13.3], "HSE06-D3(BJ)": [-31.2, -22.8, -17.0, -12.8], "ωB97M-V": [-30.4, -22.1, -16.4, -12.3], "spread": [1.7, 1.4, 1.1, 1.0]}}, "log10_rate_per_site_per_second_if_it_were_the_only_reaction": {"r²SCAN+rVV10": [-30.6, -22.4, -18.6, -16.5], "rev-vdW-DF2": [-30.3, -23.2, -20.0, -17.7], "optB88-vdW": [-32.0, -23.4, -18.7, -16.5], "HSE06-D3(BJ)": [-31.2, -22.8, -19.0, -16.8], "ωB97M-V": [-30.4, -22.3, -19.0, -16.8], "spread": [1.7, 1.1, 1.4, 1.2]}}]}, "run_times": ["placing of the adsorbate's starts, by geometry alone: 5 s on 4 vCPUs (Intel Xeon).", "relaxations with a learned potential, and not DFT, 2 runs (121 atoms): 1 to 59 s each on one shared H100.", "anneals by molecular dynamics, and relaxations with a learned potential, and not DFT, 4 runs (109 to 121 atoms): 27 to 68 s each on one shared H100.", "search for poses with the learned potential PET-MAD-S 1.6.0 and D3 (121 atoms): 1,575 s on 16 vCPUs (Intel Xeon).", "r²SCAN+rVV10 relaxation, with the learned potential PET-MAD choosing the steps, 17 runs (101 to 121 atoms): 36 to 159 s each on 16 vCPUs (AMD EPYC, Intel Xeon).", "r²SCAN+rVV10 single point, with a search for lower electronic states, 21 runs (101 to 121 atoms): 47 to 347 s each on 16 vCPUs (AMD EPYC, Intel Xeon).", "r²SCAN+rVV10 relaxation of a molecule in the DFT code, with the learned potential PET-MAD choosing the steps, 3 runs (5 to 20 atoms): 18 to 69 s each on 8 vCPUs (AMD EPYC, Intel Xeon).", "r²SCAN+rVV10 single point of a molecule in the DFT code, with a search for lower electronic states, 3 runs (5 to 20 atoms): 25 to 40 s each on 8 vCPUs (AMD EPYC).", "search for the step's paths with the learned potential PET-MAD and D3(BJ), 2 runs (121 atoms): 3,300 to 3,324 s each on 32 vCPUs (AMD EPYC, Intel Xeon).", "first guesses at the step's saddles with the learned potential PET-MAD and D3(BJ), 2 runs (121 atoms): 403 to 515 s each on 16 vCPUs (AMD EPYC).", "searches for saddles and their ends with a learned potential, and not DFT, 6 runs (121 atoms): 38 to 187 s each on one shared H100.", "turning groups about their bonds, with no energies, 2 runs: 2 to 3 s each on 4 vCPUs (AMD EPYC).", "checks of the proposed structures with the learned potential PET-MAD and D3(BJ), 2 runs (121 atoms): 319 to 552 s each on 8 vCPUs (AMD EPYC).", "r²SCAN+rVV10 search for saddles and their ends in the DFT code, with the learned potential PET-MAD choosing the steps, 3 runs (121 atoms): 368 to 1,346 s each on 32 vCPUs (AMD EPYC, Intel Xeon).", "rev-vdW-DF2 single point of a molecule in the DFT code, with a search for lower electronic states, 3 runs (5 to 20 atoms): 16 to 150 s each on 8 vCPUs (AMD EPYC, Intel Xeon).", "optB88-vdW single point of a molecule in the DFT code, with a search for lower electronic states, 3 runs (5 to 20 atoms): 16 to 40 s each on 8 vCPUs (AMD EPYC).", "HSE06-D3(BJ) single point of a molecule in the DFT code, with a search for lower electronic states (20 atoms): 12 s on one H100.", "ωB97M-V single point of a molecule in the DFT code, with a search for lower electronic states (20 atoms): 17 s on one H100.", "HSE06-D3(BJ) single point of a molecule in the DFT code, with a search for lower electronic states, 2 runs (5 to 12 atoms): 16 to 136 s each on 8 vCPUs (AMD EPYC, Intel Xeon).", "ωB97M-V single point of a molecule in the DFT code, with a search for lower electronic states, 2 runs (5 to 12 atoms): 41 to 218 s each on 8 vCPUs (AMD EPYC, Intel Xeon).", "rev-vdW-DF2 single point, with a search for lower electronic states, 3 runs (101 to 121 atoms): 30 to 160 s each on 16 vCPUs (AMD EPYC, Intel Xeon).", "optB88-vdW single point, with a search for lower electronic states, 3 runs (101 to 121 atoms): 29 to 48 s each on 16 vCPUs (AMD EPYC).", "HSE06-D3(BJ) single point, with a search for lower electronic states (101 atoms): 13 s on one H200.", "ωB97M-V single point, with a search for lower electronic states (101 atoms): 31 s on one H200.", "rev-vdW-DF2 single points on 2 structures in the DFT code, with a search for lower electronic states (121 atoms): 81 s on 16 vCPUs (AMD EPYC).", "optB88-vdW single points on 2 structures in the DFT code, with a search for lower electronic states (121 atoms): 120 s on 16 vCPUs (AMD EPYC).", "HSE06-D3(BJ) single points on 2 structures in the DFT code, with a search for lower electronic states (121 atoms): 30 s on one H100.", "ωB97M-V single points on 2 structures in the DFT code, with a search for lower electronic states (121 atoms): 58 s on one H100.", "rev-vdW-DF2 single points on 4 structures in the DFT code, with a search for lower electronic states (121 atoms): 175 s on 16 vCPUs (AMD EPYC).", "optB88-vdW single points on 4 structures in the DFT code, with a search for lower electronic states (121 atoms): 227 s on 16 vCPUs (AMD EPYC).", "HSE06-D3(BJ) single points on 4 structures in the DFT code, with a search for lower electronic states (121 atoms): 61 s on one H100.", "ωB97M-V single points on 4 structures in the DFT code, with a search for lower electronic states (121 atoms): 121 s on one H100.", "rev-vdW-DF2 single points on 3 structures in the DFT code, with a search for lower electronic states (121 atoms): 460 s on 16 vCPUs (Intel Xeon).", "optB88-vdW single points on 3 structures in the DFT code, with a search for lower electronic states (121 atoms): 239 s on 16 vCPUs (Intel Xeon).", "HSE06-D3(BJ) single points on 3 structures in the DFT code, with a search for lower electronic states (121 atoms): 1,922 s on 16 vCPUs (Intel Xeon).", "ωB97M-V single points on 3 structures in the DFT code, with a search for lower electronic states (121 atoms): 3,661 s on 16 vCPUs (Intel Xeon).", "r²SCAN+rVV10 force constants by finite differences in the DFT code, 10 runs (101 to 121 atoms): 190 to 1,241 s each on 16 vCPUs (AMD EPYC, Intel Xeon).", "r²SCAN+rVV10 force constants by finite differences in the DFT code, 2 runs (12 to 20 atoms): 507 to 1,429 s each on 8 vCPUs (Intel Xeon).", "HSE06-D3(BJ) single point, with a search for lower electronic states, 2 runs (101 to 121 atoms): 142 to 195 s each on 16 vCPUs (AMD EPYC).", "ωB97M-V single point, with a search for lower electronic states, 2 runs (101 to 121 atoms): 1,097 to 1,251 s each on 16 vCPUs (Intel Xeon).", "single points of a molecule or a capped cluster in HSE06-D3(BJ), ωB97M-V, r²SCAN+rVV10, in a triple-zeta basis, in the DFT code, 5 runs (12 to 32 atoms): 9 to 65 s each on 8 vCPUs (AMD EPYC, Intel Xeon).", "CCSD(T) of a molecule or a capped cluster in a triple-zeta basis, with MP2 in a quadruple-zeta one, in the DFT code, 2 runs (12 atoms): 37 to 51 s each on 8 vCPUs (Intel Xeon).", "CCSD(T) of a molecule or a capped cluster in a triple-zeta basis, with MP2 in a quadruple-zeta one, in the DFT code, 2 runs (20 atoms): 46 to 70 s each on 16 vCPUs (AMD EPYC, Intel Xeon).", "CCSD(T) of a molecule or a capped cluster in a triple-zeta basis, with MP2 in a quadruple-zeta one, in the DFT code (32 atoms): 291 s on 32 vCPUs (Intel Xeon)."]}